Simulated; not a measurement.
{"material": "Fm-3m Pd(111) on P-3m1 Sb₂Te(0001)", "family": "joints between two conductors", "design": {"substrate": "Sb2Te", "film": "Pd", "fit": 1}, "method": "One abrupt interface between two stoichiometric slabs in vacuum, at 0 K, with the film strained to the substrate. Indices are on the axes of each space group's standard setting. Each crystal was relaxed beforehand in r²SCAN+rVV10 in VASP. The learned potential PET-MAD ranked its faces and endings, and with D3 chose the arrangement, and but for magnetic metals and some other magnets set the film's thinning and inner displacements and each slab's far face, which DFT holds as they are. r²SCAN+rVV10 in our DFT code (PAW, 480 eV, dipole correction) relaxed up to 6 Å on each side of the interface, and the same atoms of each slab alone, for up to three pairs of endings. The values are those of the pair with the highest work of separation less the cost of its two cuts, which is the potential's less what the bare slabs gain in DFT.", "check_against_measurements": {"summary": "The works were compared with published values for 30 pairs. The 6 pairs of solid elements, whose values rest on estimated surface energies, were 0.27 J/m² off (root mean square), but the 24 of a metal on a carbide, nitride or boride, mostly measured as liquid drops and then raised by 28% (the median by which the solid metals' calculated surface energies exceed their liquids' measured surface tensions), were 1.3 J/m² too high on average, and their differences hardly beat predicting none (1.15 against 1.26 J/m²). The work functions of 41 faces, nearly all of elements, were 0.31 eV off, and 0.11 eV too low on average. Works between other compounds, and the distance, are unchecked. About a fifth of the library was added after this comparison: most of its magnets, ordered alloys and semimetals, every crystal of over 24 atoms, and those with Pr, Nd or a noble gas.", "properties": {"work of separation": {"bar": "missed, with an error in a change of 1.18 J/m², against a bar of 0.45 and 1.44 for predicting no change", "least_change_taken_as_resolved": "1.45 J/m²"}, "contact potential": {"bar": "missed, with an error in a change of 0.41 eV, against a bar of 0.30 and 0.82 for predicting no change", "least_change_taken_as_resolved": "0.45 eV"}}}, "warnings": ["Nothing tests how far the two crystals would react in time, or whether this interface could be grown. Other faces, endings or oxygen contents can give very different values."], "caution": "Some of these results are doubtful; see the notes after them.", "substrate": {"formula": "Sb2Te", "space_group": "P-3m1", "lattice_lengths_A": [4.316, 4.316, 17.768], "face": "(0001)", "cells_in_the_ending": 1, "outer_planes_before_relaxing": "Sb, Sb at 1.5 Å", "on_the_relaxed_bare_face": "each element's outermost atom lies at a depth of 0.0 Å for Sb and 7.9 Å for Te", "bare_work_function_eV": 4.35}, "film": {"formula": "Pd", "space_group": "Fm-3m", "lattice_lengths_A": [3.897, 3.897, 3.897], "face": "(111)", "cells_in_the_ending": 1, "outer_planes_before_relaxing": "Pd, Pd at 2.3 Å", "note": "The lattice lengths are the unstrained crystal's, and the bare levels the strained film's.", "bare_work_function_eV": 5.26}, "fit": "7 cells of Pd(111) on 3 of Sb₂Te(0001), with [2-31] along [1-100], in 48.4 Å² and 69 atoms; the film is strained by +2.5% and +2.5% in the plane and −2.2% along its normal", "values": {"work_of_separation_J_per_m2": 2.21, "shortest_distance_across_A": 2.46, "contact_potential_eV": 0.9}, "standard_errors": {"contact_potential_eV": 0.07}, "definitions": {"work_of_separation_J_per_m2": "The energy to part the interface into two relaxed slabs, with the film still strained.", "shortest_distance_across_A": "The shortest distance between an atom of the substrate and one of the film.", "contact_potential_eV": "The film's work function less the substrate's, on the bare faces that join.", "standard_errors": "Rough allowances for tied endings, a field in a slab, charge in r²SCAN's bands or a semimetal's gap on the k-mesh. They aren't statistical, and leave out the method's own error."}, "search": ["the learned potential PET-MAD, with D3's dispersion, relaxed 32 placings of 2 pairs of endings, and has a work of separation of 2.28 J/m² for this one", "Sb₂Te ends, before relaxing and in one cell of its face, in Sb, Sb at 1.5 Å"], "other_endings": ["in the same DFT with Sb₂Te ending in Te, Sb at 1.7 Å, which ranks 0.37 J/m² behind: contact potential +0.85 eV and work of separation 1.84 J/m², with a bare work function of 4.40 eV for Sb₂Te and Pd–Te nearest across (its joined cell's furthest atom, of Te, moved 0.18 Å)"], "bonding": "shortest distance across 2.46 Å (Pd–Sb, the film's atom first); contacts within 1.17 times their covalent radii and 0.7 Å of both atoms' shortest: Pd–Sb 14.5 per nm² at 2.46–2.62 Å", "structure": {"cell_A": [[0.0, 7.475, 0.0], [-6.474, -3.738, 0.0], [0.0, 0.0, 43.2]], "symbols": "Te Sb Te Sb Te Sb Sb Sb Sb Te Sb Te Sb Te Sb Sb Sb Sb Te Sb Te Sb Te Sb Sb Sb Sb Pd Pd Pd Pd Pd Pd Pd Pd Pd Pd Pd Pd Pd Pd Pd Pd Pd Pd Pd Pd Pd Pd Pd Pd Pd Pd Pd Pd Pd Pd Pd Pd Pd Pd Pd Pd Pd Pd Pd Pd Pd Pd", "substrate_atoms": 27, "positions_from_the_learned_potential_A": [[-4.32, 2.49, 7.54], [-2.15, 1.25, 9.22], [-4.32, 0.0, 11.18], [-4.32, 2.49, 13.1], [-2.16, 1.25, 14.79], [-4.32, 0.0, 17.34], [-4.32, 2.48, 18.88], [-2.12, 1.25, 21.01], [-4.33, 0.02, 22.41], [-6.47, -1.24, 7.54], [-4.31, -2.49, 9.22], [-6.47, -3.74, 11.18], [0.0, 2.49, 13.1], [-4.32, -2.49, 14.79], [0.0, 0.0, 17.34], [-6.46, -1.24, 18.88], [-4.31, 4.94, 21.04], [-0.0, 7.45, 22.68], [-2.16, -1.24, 7.54], [-6.47, 1.25, 9.22], [-2.16, 3.74, 11.18], [-2.16, 6.23, 13.1], [-6.47, 1.25, 14.79], [-2.16, 3.74, 17.34], [-2.17, -1.24, 18.88], [-0.04, 4.99, 21.0], [-2.15, 3.71, 22.68], [-6.45, 3.66, 35.66], [-1.21, 6.33, 33.46], [-2.44, 5.27, 31.29], [-6.45, 3.67, 29.11], [-1.21, 6.35, 26.92], [-1.56, 0.5, 24.69], [-3.68, 4.2, 35.66], [-4.91, 3.13, 33.46], [-6.14, 2.06, 31.29], [-3.67, 4.19, 29.11], [-4.91, 3.12, 26.91], [-5.17, -2.71, 24.67], [-4.6, 1.53, 35.66], [-5.83, 0.46, 33.46], [-0.59, 3.13, 31.29], [-4.6, 1.53, 29.12], [-5.86, 0.48, 26.95], [-6.15, 2.03, 24.66], [-0.9, 4.73, 35.66], [-2.13, 3.66, 33.46], [-3.36, 2.6, 31.29], [-0.91, 4.74, 29.12], [-2.13, 3.67, 26.91], [-2.44, 5.32, 24.69], [-1.83, 2.06, 35.66], [-3.06, 1.0, 33.46], [-4.29, -0.07, 31.29], [-1.81, 2.07, 29.11], [-3.04, 1.02, 26.96], [-3.4, 2.58, 24.67], [-2.75, -0.61, 35.66], [-3.98, -1.67, 33.46], [-5.21, -2.74, 31.29], [-2.75, -0.6, 29.12], [-3.98, -1.7, 26.96], [-4.29, -0.07, 24.86], [-5.53, -1.14, 35.66], [-0.28, 1.53, 33.46], [-1.52, 0.46, 31.29], [-5.52, -1.14, 29.12], [-0.26, 1.54, 26.91], [-0.56, 3.12, 24.67]], "relaxed_positions_A": [[-4.32, 2.49, 7.54], [-2.15, 1.25, 9.22], [-4.32, 0.0, 11.18], [-4.32, 2.49, 13.1], [-2.16, 1.25, 14.79], [-4.32, 0.0, 17.34], [-4.32, 2.48, 18.88], [-2.1, 1.25, 21.05], [-4.32, 0.01, 22.4], [-6.47, -1.24, 7.54], [-4.31, -2.49, 9.22], [-6.47, -3.74, 11.18], [0.0, 2.49, 13.1], [-4.32, -2.49, 14.79], [0.0, 0.0, 17.34], [-6.47, -1.24, 18.88], [-4.31, 4.92, 21.07], [-0.0, 7.45, 22.71], [-2.16, -1.24, 7.54], [-6.47, 1.25, 9.22], [-2.16, 3.74, 11.18], [-2.16, 6.23, 13.1], [-6.47, 1.25, 14.79], [-2.16, 3.74, 17.34], [-2.17, -1.24, 18.88], [-0.05, 5.0, 21.05], [-2.15, 3.71, 22.71], [-6.45, 3.67, 35.7], [-1.21, 6.34, 33.5], [-2.44, 5.27, 31.33], [-6.45, 3.67, 29.15], [-1.21, 6.35, 26.96], [-1.56, 0.49, 24.72], [-3.68, 4.2, 35.7], [-4.91, 3.13, 33.5], [-6.14, 2.07, 31.33], [-3.68, 4.19, 29.16], [-4.91, 3.13, 26.95], [-5.18, -2.7, 24.71], [-4.6, 1.53, 35.7], [-5.83, 0.46, 33.5], [-0.59, 3.13, 31.33], [-4.6, 1.53, 29.16], [-5.86, 0.49, 26.98], [-6.14, 2.04, 24.7], [-0.9, 4.73, 35.7], [-2.13, 3.67, 33.5], [-3.37, 2.6, 31.33], [-0.91, 4.74, 29.16], [-2.14, 3.67, 26.95], [-2.45, 5.31, 24.73], [-1.83, 2.06, 35.7], [-3.06, 1.0, 33.5], [-4.29, -0.07, 31.33], [-1.82, 2.07, 29.16], [-3.04, 1.02, 26.99], [-3.39, 2.59, 24.71], [-2.75, -0.61, 35.7], [-3.98, -1.67, 33.5], [-5.22, -2.74, 31.33], [-2.75, -0.6, 29.16], [-3.99, -1.68, 26.99], [-4.29, -0.06, 24.87], [-5.53, -1.14, 35.7], [-0.28, 1.53, 33.5], [-1.52, 0.46, 31.33], [-5.52, -1.13, 29.16], [-0.27, 1.54, 26.96], [-0.57, 3.14, 24.71]], "largest_force_eV_per_A": 0.034}, "notes_on_the_results": {"warnings": ["Sb₂Te has few states at its Fermi level, which its faces, strain or doping can therefore move, and it's calculated without spin–orbit coupling. On this k-mesh its slab shows a gap of 0.13 eV, within which that level is unsure, and the standard errors allow half of it."]}, "run_times": ["structure search with the learned potential PET-MAD and D3 (69 atoms): 90 s on 16 vCPUs (AMD EPYC).", "r²SCAN+rVV10 relaxation of a slab in our DFT code, 5 runs (27 to 69 atoms): 33 to 377 s each on 16 vCPUs (AMD EPYC, Intel Xeon).", "r²SCAN+rVV10 single point of a slab in our DFT code, 2 runs (69 atoms): 189 to 335 s each on 60 vCPUs (AMD EPYC, Intel Xeon).", "r²SCAN+rVV10 single point of a slab in our DFT code, 3 runs (27 to 42 atoms): 68 to 247 s each on 16 vCPUs (AMD EPYC, Intel Xeon)."]}